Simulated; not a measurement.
{"formula": "CdInSnCl5", "space_group": "C2/c", "property": "orbital make-up of the electronic states", "method": {"name": "r²SCAN+rVV10, with Löwdin's projections of the states", "program": "our DFT code", "known_error": "In our tests on 61 crystals, our DFT code and VASP agreed within 0.05 eV on a centre and 1 point on a share nine times in ten, but another choice of orbitals often changes a share by 10 to 60% of itself, and typically moves a centre by 0.1 eV, or by 0.3 for an early metal's d and 0.7 for a metal's p."}, "notes": ["Our DFT code projects the states on free atoms' orbitals, made orthogonal by Löwdin's method, and our own script averages over energy, so counts and shares are approximate.", "A shell's centre is the mean energy of the middle 80% of its filled states, over all its element's atoms, and its marks are the means around their 10% and 90% points. Its count includes its share of the bonds, so a formally empty shell has one too.", "In our tests against measurement (in arXiv:1505.05245 and arXiv:2007.11150), r²SCAN put the d states of Zn and Cd 1.6 to 3.2 eV too high.", "Energies are from the valence-band top, and states are counted down to −17 eV. A shell may have gaps between its marks, so its centre is a mean and needn't be a level. Weight in a distant band can pull a mark far out, and the centre too.", "The shares of the highest filled and the lowest empty state are means over any states that are degenerate with them. Those within 0.3 eV can differ, since a flatter band nearby can outweigh that state.", "The rest of the states lies in shells that aren't named, such as most elements' outer s, or in no orbital, as between the atoms. Most metals' empty p shells aren't projected on, so their neighbours' counts and shares take in part of that weight.", "These states are calculated without spin–orbit coupling, which would split In 5p and Sn 5p.", "The remaining notes are on the crystal's structure and ground state.", "The gap of a halide in r²SCAN+rVV10 is typically 25 to 35% too narrow, by our tests."], "values": {"filled_shells": {"Cd 4d": {"electrons_per_atom": 10.0, "centre_eV": -7.95, "lower_mark_eV": -8.1, "upper_mark_eV": -7.3}, "In 5s": {"electrons_per_atom": 2.0, "centre_eV": -1.95, "lower_mark_eV": -4.4, "upper_mark_eV": -0.2}, "In 5p": {"electrons_per_atom": 0.7, "centre_eV": null, "lower_mark_eV": null, "upper_mark_eV": -1.7}, "Sn 5s": {"electrons_per_atom": 2.0, "centre_eV": -4.5, "lower_mark_eV": -7.6, "upper_mark_eV": -0.2}, "Sn 5p": {"electrons_per_atom": 1.3, "centre_eV": null, "lower_mark_eV": null, "upper_mark_eV": -2.6}, "Cl 3p": {"electrons_per_atom": 5.5, "centre_eV": -2.7, "lower_mark_eV": -4.5, "upper_mark_eV": -1.4}}, "shares_within_0.3_eV_of_the_valence_band_top_percent": {"Cl 3p": 55, "Sn 5s": 23, "In 5s": 17, "In 5p": 2, "the rest": 2}, "shares_within_0.3_eV_of_the_conduction_band_bottom_percent": {"Sn 5p": 32, "In 5p": 20, "Cl 3p": 12, "In 5s": 1, "the rest": 35}, "shares_of_the_highest_filled_state_percent": {"Cl 3p": 60, "Sn 5s": 32, "In 5s": 4, "In 5p": 1, "the rest": 2}, "shares_of_the_lowest_empty_state_percent": {"In 5p": 32, "Sn 5p": 30, "Cl 3p": 8, "Sn 5s": 1, "the rest": 28}}, "structure": {"cell": {"a": 8.91, "b": 12.189, "c": 9.713, "beta": 111.94}, "sites": [["Cd", "4e", 0, 0.3243, 0.25], ["In", "4e", 0, 0.6548, 0.25], ["Sn", "4a", 0, 0, 0], ["Cl", "4e", 0, 0.8933, 0.25], ["Cl", "8f", 0.1353, 0.2084, 0.1208], ["Cl", "8f", 0.1835, 0.4273, 0.4683]], "relaxed_in": "r²SCAN+rVV10", "starting_structure": "a calculated one from the Alexandria database"}, "ground_state": {"method": "r²SCAN+rVV10", "program": "our DFT code", "energy_above_hull_meV_per_atom": 112, "magnetic_order": "none"}, "notes_on_the_results": {"notes": ["Part of In 5p lies far down, among the s bands, which pull its lower mark down to −15.1 eV, and can pull its centre too, which comes out at −5.31 eV, so neither is given as a value.", "Part of Sn 5p lies far down, among the s bands, which pull its lower mark down to −15.0 eV, and can pull its centre too, which comes out at −5.24 eV, so neither is given as a value."]}, "run_times": {"this_property": ["Our DFT code, r²SCAN+rVV10 single point with density of states (16 atoms, 48 k-points, 384-point k-mesh for the density of states): 56 s on 16 vCPUs (Intel Xeon)."]}}